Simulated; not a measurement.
{"formula": "Ag5OF5", "space_group": "C2/m", "property": "phonon spectrum", "method": {"name": "harmonic phonons by finite displacements in r²SCAN", "program": "Our DFT code for the forces and phonopy 4.13 for the interpolation, with our own scripts for the force constants and sums", "known_error": "In our tests of r²SCAN, 11 of 136 crystals with a measured structure had an imaginary mode, and in 7 crystals whose lowest mode was at 20i to 73i cm⁻¹, VASP's lay within 9 cm⁻¹ of it."}, "notes": ["The force constants are from frozen waves at 6 distinct wavevectors, on a superlattice that is at least 9 Å across.", "The electrons are smeared by 0.15 eV, which weakens any anomaly that comes from the Fermi surface.", "The zone's boundary is listed only where a wave doubles the cell.", "The k-points can move a metal's low modes far: in our tests a denser mesh raised one by half in one metal, and made a large imaginary one real in another.", "The spectrum is that of this magnetic state, and weak moments that the real metal lacks could hide an instability.", "The dispersion's lines are in the reciprocal axes of the conventional cell, and run from Γ up to the wave that doubles the primitive cell. A point with * is interpolated, which is least sure for the lowest branches, and can make a real mode imaginary. On a superlattice under 10 Å across, a low mode with * can be off by half or more, as one was in our test of HfVGe.", "A negative frequency is an imaginary one.", "Wavevectors q are in the reciprocal axes of the conventional cell.", "The remaining notes are on the crystal's structure and ground state.", "Without a U, r²SCAN can turn an insulating oxide or halide with moments into a metal.", "r²SCAN can give a metal moments that are too large, or that the real one lacks, and can choose the wrong order."], "caution": "Some of these results are doubtful; see the notes after them.", "structure": {"cell": {"a": 10.681, "b": 4.904, "c": 6.642, "beta": 108.25}, "sites": [["Ag", "2a", 0, 0, 0], ["Ag", "4i", 0.3426, 0, 0.6828], ["Ag", "4i", 0.3533, 0, 0.1691], ["O", "2b", 0, 0.5, 0], ["F", "2d", 0, 0.5, 0.5], ["F", "4i", 0.1771, 0, 0.8549], ["F", "4i", 0.2018, 0, 0.3431]], "relaxed_in": "r²SCAN", "starting_structure": "a calculated one from the Alexandria database"}, "values": {"has_imaginary_modes": true, "most_imaginary_frequency_cm-1": -83, "most_imaginary_at": "q = (1/2, 1/2, 0)", "highest_frequency_cm-1": 375, "optical_frequencies_at_gamma_cm-1": [49, 51, 57, 62, 63, 70, 73, 83, 84, 88, 98, 117, 123, 147, 164, 178, 194, 198, 212, 213, 216, 217, 233, 234, 243, 261, 262, 309, 323, 373], "frequencies_at_zone_boundary_cm-1": {"q = (1/2, 1/2, 0)": [-83, 21, 32, 36, 58, 63, 69, 73, 74, 78, 92, 101, 102, 107, 108, 123, 130, 137, 140, 163, 165, 186, 196, 218, 220, 229, 241, 250, 251, 271, 314, 327, 370], "q = (1/2, 1/2, 1/2)": [-62, 39, 40, 47, 50, 56, 66, 67, 77, 84, 91, 105, 108, 110, 117, 119, 129, 142, 146, 152, 172, 186, 199, 206, 227, 232, 235, 238, 258, 267, 320, 330, 367], "q = (0, 0, 1/2)": [17, 25, 37, 50, 52, 63, 64, 68, 75, 77, 81, 83, 93, 100, 115, 117, 126, 162, 168, 186, 195, 208, 213, 221, 223, 232, 241, 241, 241, 267, 325, 332, 370], "q = (1, 0, 0)": [22, 29, 32, 37, 52, 57, 57, 61, 71, 77, 83, 89, 99, 104, 116, 118, 142, 158, 177, 177, 194, 207, 207, 214, 227, 229, 234, 252, 260, 268, 318, 335, 372], "q = (1, 0, 1/2)": [23, 26, 32, 39, 41, 47, 51, 59, 65, 75, 85, 87, 91, 101, 115, 136, 147, 168, 194, 198, 206, 208, 218, 222, 222, 228, 238, 245, 250, 260, 315, 323, 370]}, "dispersion_cm-1": {"(ζ, 0, 0)": {"ζ = 0": [0, 0, 0, 49, 51, 57, 62, 63, 70, 73, 83, 84, 88, 98, 117, 123, 147, 164, 178, 194, 198, 212, 213, 216, 217, 233, 234, 243, 261, 262, 309, 323, 373], "ζ = 1/2*": [13, 28, 38, 48, 53, 56, 60, 60, 64, 72, 79, 88, 93, 94, 113, 136, 137, 168, 177, 196, 197, 208, 213, 215, 230, 232, 234, 240, 249, 257, 314, 330, 374], "ζ = 1": [22, 29, 32, 37, 52, 57, 57, 61, 71, 77, 83, 89, 99, 104, 116, 118, 142, 158, 177, 177, 194, 207, 207, 214, 227, 229, 234, 252, 260, 268, 318, 335, 372]}, "(0, ζ, 0)": {"ζ = 0": [0, 0, 0, 49, 51, 57, 62, 63, 70, 73, 83, 84, 88, 98, 117, 123, 147, 164, 178, 194, 198, 212, 213, 216, 217, 233, 234, 243, 261, 262, 309, 323, 373], "ζ = 1/2*": [-77, 20, 26, 45, 51, 55, 67, 72, 78, 79, 94, 97, 104, 107, 114, 123, 128, 141, 155, 160, 171, 187, 192, 195, 227, 233, 235, 250, 256, 265, 314, 329, 372], "ζ = 1": [22, 29, 32, 37, 52, 57, 57, 61, 71, 77, 83, 89, 99, 104, 116, 118, 142, 158, 177, 177, 194, 207, 207, 214, 227, 229, 234, 252, 260, 268, 318, 335, 372]}, "(0, 0, ζ)": {"ζ = 0": [0, 0, 0, 49, 51, 57, 62, 63, 70, 73, 83, 84, 88, 98, 117, 123, 147, 164, 178, 194, 198, 212, 213, 216, 217, 233, 234, 243, 261, 262, 309, 323, 373], "ζ = 1/4*": [9, 20, 37, 41, 54, 63, 64, 67, 73, 74, 77, 84, 87, 103, 114, 117, 149, 161, 175, 188, 196, 209, 209, 218, 221, 232, 236, 242, 247, 265, 321, 326, 371], "ζ = 1/2": [17, 25, 37, 50, 52, 63, 64, 68, 75, 77, 81, 83, 93, 100, 115, 117, 126, 162, 168, 186, 195, 208, 213, 221, 223, 232, 241, 241, 241, 267, 325, 332, 370]}}, "density_of_states": {"bin_width_cm-1": 20, "percent_of_modes": [1, 7, 8, 12, 8, 8, 5, 4, 5, 7, 7, 8, 6, 3, 0, 2, 4, 0, 3], "percent_imaginary": 1.5}, "mean_frequency_cm-1": null, "zero_point_energy_meV_per_atom": null, "vibrational_entropy_J_per_K_mol_atoms": null, "isochoric_heat_capacity_J_per_K_mol_atoms": null}, "ground_state": {"method": "r²SCAN", "program": "our DFT code", "energy_above_hull_meV_per_atom": 63, "magnetic_order": "antiferromagnetic", "kind_of_order_is_decided_in_this_method": false}, "notes_on_the_results": {"notes": ["The imaginary modes weren't calculated again with more k-points, although too few can make one where the bands are steep.", "There are imaginary modes at 2 of the 6 wavevectors that were calculated. The lowest calculated mode is 83i cm⁻¹ at q = (1/2, 1/2, 0). It has 63% of its kinetic energy on O and 33% on F. O moves furthest. So in r²SCAN the crystal would distort at 0 K, but that functional can invent such a mode in a magnetic metal. In our test it gave a stable ferromagnet (hcp Co) a mode of about 250i cm⁻¹ in two codes, where PBEsol has a real one at 266 cm⁻¹.", "The sums over the modes don't count as values, since they need every mode to be real. With every imaginary mode, which is 1.5% of all, taken as a real one of the same size, the sums over the zone give a mean frequency of 153 cm⁻¹, a zero-point energy of 28.4 meV per atom, and at 298 K an entropy of 39.0 and a heat capacity of 23.5 J/(K·mol of atoms). The lowest gap in the spectrum runs from 271 to 309 cm⁻¹.", "It's calculated as a metal, without LO–TO splitting, so if the real crystal has a gap, the top of each band of modes may be too low.", "The forces are those of its calculated antiferromagnetic order at 0 K.", "The remaining notes are on the crystal's structure and ground state.", "The magnetic order is undecided, since the lowest states are too close to rank with confidence."]}, "run_times": {"this_property": ["Our DFT code, r²SCAN single point, 103 runs (spin-polarised): from 29 s (22 atoms, 200 k-points) to 3.6 min (44 atoms, 100 k-points) on 16 vCPUs (AMD EPYC), summing to 3.4 h.", "phonopy, phonon spectrum and thermal properties from given force constants (11 atoms): 2 s on 4 vCPUs (AMD EPYC).", "phonopy, phonon density of states from given force constants (11 atoms): 2 s on 4 vCPUs (AMD EPYC).", "phonopy, phonon dispersion from given force constants (11 atoms): 2 s on 4 vCPUs (AMD EPYC).", "Together these used 55 vCPU-hours."]}}